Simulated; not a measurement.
{"formula": "K2Cd(SeCN)4·2H2O", "space_group": "C2/c", "property": "band gap", "method": {"name": "HSE06, without phonons or spin–orbit coupling, but for the values that name the coupling", "program": "dft", "known_error": "In our tests on 150 semiconductors to which it gave 1 to 4 eV, HSE06 missed the measured gap by 0.3 eV on average, and was up to about 1 eV too narrow in ionic ones."}, "notes": ["Coordinates of k are in the reciprocal axes of the conventional cell."], "structure": {"cell": {"a": 21.472, "b": 4.297, "c": 17.79, "beta": 112.39}, "sites": [["K", "8f", 0.1777, 0.0718, 0.0536], ["Cd", "4e", 0, 0.5474, 0.25], ["C", "8f", 0.0624, 0.325, 0.6025], ["C", "8f", 0.1558, 0.3494, 0.386], ["O", "8f", 0.2389, 0.3404, 0.7878], ["N", "8f", 0.1101, 0.4311, 0.5958], ["N", "8f", 0.1861, 0.4564, 0.4499], ["H", "8f", 0.1907, 0.3589, 0.7717], ["H", "8f", 0.2458, 0.1486, 0.7609], ["Se", "8f", 0.0095, 0.1469, 0.885], ["Se", "8f", 0.1098, 0.1831, 0.2866]], "relaxed_in": "r²SCAN+rVV10", "starting_structure": "a measured one from the Crystallography Open Database"}, "values": {"band_gap_eV": 4.0, "gap_type": "direct", "valence_top_at": "Γ", "conduction_bottom_at": "Γ", "least_direct_gap_eV": 4.0, "band_gap_with_spin_orbit_eV": 3.99}, "ground_state": {"method": "r²SCAN+rVV10", "program": "dft", "energy_above_hull_meV_per_atom": 232, "band_gap_eV": 3.33, "magnetic_order": "none"}, "notes_on_the_results": {"notes": ["The valence bands are as high at the zone-boundary point k = (1, 0, 0), to within 0.01 eV.", "The gap with spin–orbit coupling is HSE06's, less the 0.01 eV that the coupling takes from the gap in r²SCAN on this structure."]}, "run_times": {"this_property": ["HSE06 single point with band energies (42 atoms, 12 k-points, bands at 5 k-points): 50 s on 32 vCPUs (AMD EPYC).", "r²SCAN single point, 2 runs (42 atoms): 9 s (20 k-points) and 22 s (54 k-points) on 16 vCPUs (AMD EPYC).", "r²SCAN single point with band energies, 2 runs (42 atoms, 20 k-points): 14 s (bands at 10 k-points) and 25 s (bands at 36 k-points) on 16 vCPUs (AMD EPYC).", "r²SCAN+SOC single point with band energies (42 atoms, 20 k-points, with a search for the band edges over many further k-points): 41 s on 16 vCPUs (AMD EPYC).", "Together these used 56 vCPU-minutes.", "Of these, the runs added for a study of the band edges with spin–orbit coupling (methods run: r²SCAN, r²SCAN+SOC) used 30 vCPU-minutes.", "A calculation may also rest on runs that weren't added for it."]}}